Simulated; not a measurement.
{"formula": "Cs2FeTe2", "space_group": "Ibam", "property": "band gap", "method": {"name": "HSE06, without phonons or spin–orbit coupling, but for the values that name the coupling", "program": "dft", "known_error": "In our tests on 44 magnetic insulators of 3d metals, HSE06 missed the measured gap, mostly an edge of absorption, by 0.7 eV on average, and was usually too wide."}, "notes": ["Whether the gap is direct is judged in the zone of the magnetic cell, which is twice as large as the crystal's primitive cell and folds its bands.", "HSE06 can open a false gap in a magnetic chalcogenide, pnictide or intermetallic compound of V, Cr, Fe, Co or Ni that is really a metal, or make a real gap far too wide: in one of our tests three times the measured one.", "That is with the moments along c, and is only an estimate, since a magnet's band edges may be other states in the two methods.", "The remaining notes are on the crystal's structure and ground state.", "r²SCAN's large moments can open a gap in a chalcogenide or pnictide of Fe, Co or Ni that is really a metal, as FeSe is, though a real gap may also be over twice as wide.", "r²SCAN+rVV10 can choose the wrong magnetic order, or give one to a crystal that really has none.", "r²SCAN puts the magnetic metals Cr, Fe and Co too low in energy beside many of their compounds, so this crystal's energy above the hull may be too high."], "caution": "Some of these results are doubtful; see the notes after them.", "structure": {"cell": {"a": 7.88, "b": 15.179, "c": 6.908}, "sites": [["Cs", "8j", 0.1684, 0.3537, 0], ["Fe", "4a", 0, 0, 0.25], ["Te", "8j", 0.1777, 0.0977, 0]], "relaxed_in": "r²SCAN+rVV10", "starting_structure": "a calculated one from the Open Quantum Materials Database"}, "values": {"band_gap_eV": 2.29, "gap_type": "indirect", "least_direct_gap_eV": 2.37, "band_gap_with_spin_orbit_eV": 2.29}, "ground_state": {"method": "r²SCAN+rVV10", "program": "dft", "energy_above_hull_meV_per_atom": 40, "band_gap_eV": 0.99, "band_gap_with_spin_orbit_eV": 0.99, "magnetic_order": "antiferromagnetic", "kind_of_order_is_decided_in_this_method": false}, "notes_on_the_results": {"notes": ["HSE06's state is the lower of two that were found with the d or f orbitals filled differently, by 29 meV per atom.", "Spin–orbit coupling doesn't change the gap in r²SCAN+rVV10 on this structure, and so is taken not to change HSE06's.", "The remaining notes are on the crystal's structure and ground state.", "The magnetic order is undecided, since the lowest states are too close to rank with confidence."]}, "run_times": {"this_property": ["HSE06 single point with band energies, 2 runs (20 atoms, 8 k-points, bands at 4 k-points, spin-polarised): 82 s to 2.1 min each on 32 vCPUs (Intel Xeon).", "PBEsol+U single point, 2 runs (20 atoms, 4 k-points, spin-polarised): 13 to 23 s each on 4 vCPUs (Intel Xeon).", "PBEsol+U search for the lowest filling of the orbitals (20 atoms, 4 k-points, spin-polarised, light settings): 7.2 min on 4 vCPUs (Intel Xeon).", "Together these used 2.4 vCPU-hours."]}}